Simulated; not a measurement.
{"formula": "BaCoAl6", "space_group": "P4/mmm", "property": "electric field gradients and quadrupole couplings", "method": {"name": "r²SCAN", "program": "dft", "known_error": "In our tests on 74 crystals, 83 quadrupole couplings of various elements lay typically 10% from the measured ones, and within 25% four times in five, though small ones can be far off."}, "notes": ["The gradients are for atoms at rest. Vzz is the tensor's principal value of largest size. A coupling is the size of eQVzz/h, for the isotope's tabulated quadrupole moment Q (Stone, IAEA, INDC(NDS)-0833, 2021). A site's number counts its element's sites in the structure's order.", "The remaining notes are on the crystal's structure and ground state.", "r²SCAN puts the magnetic metals Cr, Fe and Co too low in energy beside many of their compounds, so one that has been made can seem unstable, most of all where that element is among its competing phases."], "caution": "Some of these results are doubtful; see the notes after them.", "structure": {"cell": {"a": 4.287, "c": 8.575}, "sites": [["Ba", "1a", 0, 0, 0], ["Co", "1b", 0, 0, 0.5], ["Al", "2h", 0.5, 0.5, 0.1563], ["Al", "4i", 0, 0.5, 0.3484]], "relaxed_in": "r²SCAN", "starting_structure": "a guess, made by putting other elements into a known structure and scaling its cell"}, "values": {"sites": {"Ba": {"Vzz_1e21_V_per_m2": 5.95, "asymmetry": 0.0, "isotope": "137Ba", "quadrupole_coupling_size_MHz": 34.0, "highest_NQR_line_MHz": 17.0}, "Co": {"Vzz_1e21_V_per_m2": null}, "Al1": {"Vzz_1e21_V_per_m2": -0.73, "asymmetry": 0.0, "Vzz_axis": "along c (towards a neighbouring Al)", "isotope": "27Al", "quadrupole_coupling_size_MHz": 2.6, "highest_NQR_line_MHz": 0.779}, "Al2": {"Vzz_1e21_V_per_m2": 2.31, "asymmetry": 0.11, "Vzz_axis": "at right angles to c", "isotope": "27Al", "quadrupole_coupling_size_MHz": 8.19, "highest_NQR_line_MHz": 2.45}}}, "ground_state": {"method": "r²SCAN", "program": "dft", "energy_above_hull_meV_per_atom": 175, "magnetic_order": "none"}, "notes_on_the_results": {"notes": ["In 10²¹ V/m², Vzz comes out as +0.18 (asymmetry 0.00) at Co. That isn't given as a value, since it changes much with the k-points.", "By Löwdin's projections, Al1's p orbital along the axis of Vzz holds 0.75 electrons, and the two across it 0.71 each on average; Al2's p orbital along the axis of Vzz holds 0.61 electrons, and the two across it 0.75 each on average. These counts move charge from anions to cations, so they compare only between sites with like neighbours, and to about 0.03 electron. In our tests an imbalance of under 0.2 electron followed the gradient poorly.", "At Ba, a coarser mesh of k-points may change the gradient by up to a quarter, or by 0.04 × 10²¹ V/m² where it is small."]}, "run_times": {"this_property": ["r²SCAN single point with electric field gradients (8 atoms, 2,560 k-points): 10 s on 16 vCPUs (AMD EPYC).", "r²SCAN single point with electric field gradients (8 atoms, 1,210 k-points): 9 s on 4 vCPUs (AMD EPYC).", "r²SCAN single point (8 atoms, 512 k-points): 10 s on 4 vCPUs (AMD EPYC).", "Together these used 3.9 vCPU-minutes."]}}